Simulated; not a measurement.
{"material": "amorphous Ta₅₄Nb₂₁Zr₁₅Hf₁₀ oxide", "nominal_atomic_percent": {"Hf": 2.96, "Nb": 6.22, "O": 70.37, "Ta": 16.0, "Zr": 4.44}, "how_its_cells_were_made": "The learned potential PET-MAD-S 1.6 cooled 6 melts of about 99 atoms (starting temperature 3800 to 4400 K) at 84 to 96 K/ps, with its pressure corrected to DFT's, to 45% of their starting temperature, and then to 300 K in a few ps. VASP, in r²SCAN+rVV10 without spin, then relaxed each glass's atoms and volume at 0 K. Springs kept the hot anions from pairing. So fast a quench leaves more disorder than a real glass has, and the composition may really crystallise or unmix.", "cell": "Number 4 of 6. One cell's values scatter about the glass's.", "atoms_in_the_cell": {"Hf": 3, "Nb": 6, "O": 71, "Ta": 16, "Zr": 5}, "structure": {"method": "A learned potential's quench, last relaxed in r²SCAN+rVV10 by our DFT code.", "cubic_cell_side_angstrom": 11.005, "positions_angstrom": {"Hf": [[4.49, 0.87, 10.87], [10.03, 4.83, 5.31], [8.25, 3.95, 8.03]], "Nb": [[7.79, 2.75, 0.05], [1.5, 1.94, 5.13], [10.46, 7.87, 9.99], [1.71, 1.57, 8.93], [6.3, 0.61, 7.34], [3.35, 6.65, 3.4]], "O": [[2.05, 5.8, 10.45], [5.39, 1.53, 5.86], [4.75, 7.42, 1.7], [5.71, 9.99, 6.75], [8.67, 3.41, 4.44], [1.35, 1.76, 7.23], [10.66, 4.83, 3.34], [2.78, 8.61, 0.65], [6.89, 1.48, 3.97], [5.93, 7.25, 6.9], [7.71, 6.0, 8.38], [8.25, 6.08, 3.24], [3.35, 8.0, 8.94], [1.5, 10.05, 2.66], [3.89, 2.76, 0.95], [4.64, 2.65, 3.67], [9.53, 9.42, 3.21], [0.03, 0.78, 9.37], [6.83, 5.54, 0.94], [2.94, 2.97, 5.83], [4.47, 5.1, 10.38], [10.14, 3.99, 0.96], [0.06, 7.64, 0.72], [8.14, 0.2, 7.86], [10.54, 5.85, 9.97], [0.75, 0.19, 5.09], [5.49, 0.83, 8.92], [3.45, 6.66, 5.51], [0.13, 3.11, 5.26], [7.43, 10.44, 1.8], [7.11, 8.0, 2.39], [9.98, 1.45, 2.75], [2.78, 4.81, 4.15], [6.21, 1.99, 0.08], [0.57, 5.91, 6.33], [1.28, 3.44, 9.57], [8.61, 7.41, 10.67], [0.75, 8.36, 4.87], [8.05, 5.14, 6.11], [0.5, 9.46, 7.21], [2.39, 0.43, 0.19], [5.57, 9.85, 4.01], [9.57, 6.99, 5.17], [1.86, 6.57, 2.36], [0.97, 9.24, 9.89], [5.79, 7.44, 10.09], [7.4, 4.27, 9.92], [9.4, 9.51, 9.59], [7.44, 8.34, 5.19], [3.48, 2.32, 9.55], [4.74, 0.4, 2.08], [3.38, 8.58, 3.84], [5.42, 6.97, 4.13], [8.72, 0.92, 0.19], [2.76, 4.93, 7.8], [1.89, 2.34, 3.29], [3.26, 0.32, 4.64], [7.91, 3.14, 1.88], [2.78, 10.92, 8.67], [10.13, 4.27, 7.53], [7.38, 2.63, 6.82], [6.44, 4.45, 3.72], [4.38, 5.16, 2.38], [9.23, 7.87, 7.47], [8.75, 2.37, 9.26], [5.31, 4.28, 6.08], [0.73, 7.32, 8.34], [2.99, 9.19, 6.37], [5.1, 10.0, 0.01], [10.54, 10.28, 0.84], [1.96, 4.15, 1.26]], "Ta": [[10.94, 7.78, 6.5], [5.06, 0.68, 3.97], [6.28, 6.03, 2.68], [6.65, 3.08, 5.0], [8.48, 7.92, 3.7], [7.73, 6.95, 6.65], [3.05, 3.95, 10.58], [9.22, 10.87, 1.98], [1.5, 9.9, 0.73], [9.62, 3.32, 2.7], [7.2, 6.31, 10.26], [1.94, 9.8, 4.46], [3.3, 3.48, 2.69], [9.23, 0.34, 9.4], [3.54, 4.76, 6.08], [2.2, 9.23, 8.16]], "Zr": [[0.5, 5.56, 0.96], [4.89, 8.43, 5.58], [5.61, 9.43, 1.82], [0.81, 5.2, 8.41], [3.85, 7.14, 10.68]]}}, "density": {"method": "The volume that VASP's r²SCAN+rVV10 gave after the learned potential's quench.", "known_error": "It was 4% from the measured density (root mean square) in 45 oxide glasses and dense films.", "g_per_cm3": 6.95}, "thermal_conductivity": {"method": "Calculated by the harmonic theory of Allen and Feldman, in r²SCAN+rVV10 without spin, by our plane-wave PAW DFT code. That relaxed the cell's atoms again at its volume, to 0.003 eV/Å, and found its force constants by perturbation theory, at 500 eV and Γ. They were interpolated to 4×4×4 wavevectors, with the long-ranged forces of the Born charges. A mode's diffusivity sums its couplings to the others by the heat flux, and we gave that sum's delta function a Gaussian's standard deviation of 1.1 meV, which is four spacings of the lower half of the modes. The modes have Bose–Einstein statistics, and the structure is frozen at every temperature. Anharmonicity, the long free paths of sound waves, any electrons' heat and a film's interfaces are left out.", "known_error": "It usually reads low, and it failed its check on films. For about 55 bulk oxide glasses at room temperature, it gave a median 0.8 of the measured value, and 0.65 to 1.1 for eight in ten. About a quarter of those were measured as diffusivities, which we multiplied by our own heat capacities. For 19 oxide and nitride films the median was 0.8 too, but that range was 0.5 to 1.6, and it predicted the changes between one laboratory's films no better than assuming none. In–Zn and In–Ga–Zn oxides read 0.45 to 0.75, and no oxide of Hf or Zr could be checked. Other temperatures are nearly unchecked, and the cold values can be much lower still, as Si₃N₄'s was at 100 K.", "cautions": ["Some of these results are doubtful; see the notes after them."], "at_300_k_w_per_m_k": 0.767, "along_x_y_and_z_at_300_k_w_per_m_k": [0.691, 0.808, 0.802], "by_temperature_w_per_m_k": {"100 K": 0.392, "150 K": 0.53, "200 K": 0.633, "250 K": 0.71, "300 K": 0.767, "400 K": 0.842, "500 K": 0.886, "600 K": 0.913}, "notes_on_the_results": {"cautions": ["In this cell, some interpolated modes away from Γ are imaginary, and are left out."]}}, "dielectric_response": {"method": "Perturbation theory in r²SCAN+rVV10 by our DFT code, on a shifted 2×2×2 mesh, with the ions' part from the harmonic modes at Γ. One soft mode can dominate that part in a cell.", "known_error": "These weren't themselves checked against measurements. In 356 oxide cells both constants were a median 2% above those of a method in VASP, whose static constant erred by about 25% against measured oxides. That one was 1.6 to 1.8 times too high for five of nine films with much La or Zr, and only 0.4 to 0.6 of the four highest measured constants, those of Nb₂O₅, SrTa₂O₆, LaLuO₃ and a bismuth borate.", "electronic_dielectric_constant": 4.52, "static_dielectric_constant": 20.2, "mean_born_charges_e": {"Hf": 5.49, "Nb": 5.84, "O": -2.47, "Ta": 6.03, "Zr": 5.51}}, "run_times": ["r²SCAN+rVV10 relaxation, perturbation theory with a field and Allen–Feldman sums in our DFT code (101 atoms): 646 s on 16 vCPUs (AMD EPYC)."]}